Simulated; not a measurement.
{"formula": "NiB", "space_group": "Cmcm", "property": "lattice thermal conductivity", "of": {"temperature_K": 600}, "method": {"name": "the phonons' Boltzmann equation with three-phonon, four-phonon and isotope scattering but none by electrons, and wave-like tunnelling between branches, on forces from r²SCAN", "program": "The DFT code, phono3py 4.13 and FourPhonon 1.3, with our own scripts for the force constants", "known_error": "In our test on six metals, against the lattice's part in published calculations that have the electrons' scattering, three came within 15% and three were about 2 to 4 times too high, and four carbides and nitrides that we checked for their high values were 4 to 9 times too high."}, "notes": ["The conductivity is a mean over directions, for the perfect lattice as it is at 0 K, whether or not that survives to this temperature.", "The force constants were fitted to the forces in 128 randomly displaced supercells, without the long-range forces of Born charges, which need a gap.", "In r²SCAN the crystal has no gap, or one of under 0.1 eV. Heat that electrons carry, which is most of a good metal's, is left out, and so is their scattering of phonons. In our test, InAs, InSb and black phosphorus, whose calculated gaps are under 0.1 eV, came within 13% of their measured conductivities. Cu, TiC and θ-TaN came within 15% of the lattice's part in published calculations that have that scattering, but W was 4 times as high. Al was about 2 to 3.5 times as high as published even without it. TiN, HfN, TaC and NbC, which were checked for their high values, were 4 to 9 times as high as published lattice parts.", "The strongest bonds set the cubic forces' share, which says little of a loosely held atom.", "The carriers' medians are weighted by the heat that each mode carries, and that of the free path needn't be the product of the other two. These medians follow whichever modes still carry the heat, so more scattering can raise them.", "Branches are counted from the lowest at each wavevector.", "The phonons' mesh has 3,570 wavevectors, and a listed mode's share of the heat is that of all its equivalent wavevectors together. The modes nearest Γ also stand for the longer waves that the mesh misses, so their shares, and those of the lowest frequencies, depend on the mesh. The four-phonon rates are sampled at random, so the lifetime and share of a mode that is scattered mostly that way can be far off.", "Tunnelling between branches is in the conductivity, and is left out of the shares of the heat and of the medians. Tunnelling isn't calculated again for any figure in grains, with one isotope or without four-phonon scattering.", "The grains' walls are taken to scatter every phonon.", "The heat capacity and the diffusivity too are the vibrations' alone.", "The supercells' electrons are smeared by 0.2 eV, which weakens any anomaly that comes from the Fermi surface.", "Wavevectors q are in the reciprocal axes of the conventional cell."], "structure": {"cell": {"a": 2.917, "b": 7.308, "c": 2.964}, "sites": [["Ni", "4c", 0, 0.1467, 0.25], ["B", "4c", 0, 0.432, 0.25]], "relaxed_in": "r²SCAN", "starting_structure": "a measured one from the Crystallography Open Database"}, "values": {"conductivity_W_per_m_K": 10, "conductivity_by_axis_W_per_m_K": {"a": 8.9, "b": 9.4, "c": 12}, "isotopically_pure_conductivity_W_per_m_K": 10, "conductivity_in_100_nm_grains_W_per_m_K": 7.5, "lattice_thermal_diffusivity_mm2_per_s": 2.1, "isochoric_heat_capacity_MJ_per_m3_K": 4.81, "heat_carriers": {"median_free_path_nm": 16, "median_speed_km_per_s": 3.5, "median_lifetime_ps": 4.3, "percent_of_heat_capacity_that_carries_half_the_heat": 1.5}, "frequency_below_which_heat_is_carried_cm-1": {"50%": 121, "90%": 217}, "percent_of_heat_by_frequency_cm-1": {"0 to 50": 11, "50 to 100": 27, "100 to 150": 28, "150 to 200": 20, "200 to 250": 8, "250 to 300": 2, "over 300": 4}, "percent_of_heat_by_branch": {"1": 25, "2": 24, "3": 38, "4": 4, "5": 3, "6": 1, "7 to 12": 4}, "modes_that_carry_the_most_heat": [{"branch": 3, "at": "q = (0, 0, 1/15)", "equivalent_wavevectors": 2, "frequency_cm-1": 56, "speed_km_per_s": 7.2, "lifetime_ps": 58, "percent_of_heat": 4.7}, {"branch": 3, "at": "q = (0, 1/7, 0)", "equivalent_wavevectors": 2, "frequency_cm-1": 54, "speed_km_per_s": 8.1, "lifetime_ps": 42, "percent_of_heat": 3.5}, {"branch": 3, "at": "q = (1/17, 0, 0)", "equivalent_wavevectors": 2, "frequency_cm-1": 46, "speed_km_per_s": 6.7, "lifetime_ps": 53, "percent_of_heat": 3.2}, {"branch": 3, "at": "q = (1/17, 1/7, 0)", "equivalent_wavevectors": 4, "frequency_cm-1": 72, "speed_km_per_s": 7.5, "lifetime_ps": 15, "percent_of_heat": 2.0}, {"branch": 2, "at": "q = (0, 1/7, 1/15)", "equivalent_wavevectors": 4, "frequency_cm-1": 45, "speed_km_per_s": 4.3, "lifetime_ps": 42, "percent_of_heat": 1.9}, {"branch": 3, "at": "q = (1/17, 1/7, 1/15)", "equivalent_wavevectors": 8, "frequency_cm-1": 91, "speed_km_per_s": 7.1, "lifetime_ps": 5.6, "percent_of_heat": 1.2}, {"branch": 1, "at": "q = (1/17, 1/7, 0)", "equivalent_wavevectors": 4, "frequency_cm-1": 36, "speed_km_per_s": 3.7, "lifetime_ps": 36, "percent_of_heat": 1.2}, {"branch": 1, "at": "q = (1/17, 0, 1/15)", "equivalent_wavevectors": 4, "frequency_cm-1": 32, "speed_km_per_s": 3.2, "lifetime_ps": 45, "percent_of_heat": 1.1}], "heat_capacity_weighted_anharmonic_linewidth_percent_of_frequency": 2.5, "cubic_forces_at_classical_thermal_displacements_percent_of_harmonic": 23, "four_phonon_percent_of_heat_carrying_phonons_scattering": 17, "tunnelling_percent_of_conductivity": 2}, "ground_state": {"method": "r²SCAN", "program": "dft", "energy_above_hull_meV_per_atom": 2, "magnetic_order": "none"}, "notes_on_the_results": {"notes": ["The conductivity would be 24% higher without four-phonon scattering, and 3% lower in the relaxation-time approximation.", "Our own correction for the longest sound waves, which phono3py's mesh samples poorly, gives 10% of the conductivity.", "A separate calculation of its harmonic spectrum, by frozen waves, found no imaginary mode at its own wavevectors."]}, "run_times": {"this_property": ["Drawing of randomly displaced supercells: 2 s on 4 vCPUs (AMD EPYC).", "r²SCAN single point, 112 runs: from 9 s (20 atoms, 112 k-points) to 67 s (32 atoms, 75 k-points) on 16 vCPUs, summing to 40 min.", "r²SCAN single point, 20 runs: from 23 s (16 atoms, 5×5×5 k-mesh) to 47 s (16 atoms, 140 k-points) on 4 vCPUs (AMD EPYC), summing to 12 min.", "phono3py and FourPhonon, phonon Boltzmann transport with three-phonon scattering and randomly sampled four-phonon processes, after a fit of force constants to given forces (4 atoms, 3,570 three-phonon q-points): 5.7 min on 16 vCPUs (Intel Xeon).", "Together these used 13 vCPU-hours."]}}